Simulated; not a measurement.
{"formula": "TlSbO3", "space_group": "P-31c", "property": "dielectric response", "method": {"name": "r²SCAN perturbation theory for the field, and r²SCAN+rVV10 finite displacements for the vibrations, at 0 K", "program": "dft", "known_error": "In our tests against measurements, in r²SCAN, electronic permittivities of main-group and closed-shell compounds were typically 4% too high (65 crystals), and static ones under 20 were 4% off (85, mostly measured at room temperature)."}, "notes": ["The indices and the reflectance, at normal incidence, hold well below the gap and above the vibrations, and the polarisability is by Clausius and Mossotti's relation. A single permittivity is a mean over directions, and the single index and the reflectance follow from the mean electronic permittivity. The principal indices are listed lowest first, and the birefringence is their spread.", "Tensors have x along a and y in the plane of a and b, and a Born tensor is that of the atom at its site's listed position, with a row for each direction of the field. An element's sites are numbered in the structure's order.", "The listed frequencies are harmonic, at Γ and transverse, with each degenerate set given once. Stability away from Γ wasn't calculated.", "The values leave out spin–orbit coupling.", "The remaining notes are on the crystal's structure and ground state.", "The gap in r²SCAN+rVV10 is typically 20 to 30% too narrow, by our tests."], "structure": {"cell": {"a": 5.322, "c": 14.044}, "sites": [["Tl", "4f", "1/3", "2/3", 0.5628], ["Sb", "2a", 0, 0, 0.25], ["Sb", "2c", "1/3", "2/3", 0.25], ["O", "12i", 0.0477, 0.3333, 0.1711]], "relaxed_in": "r²SCAN+rVV10", "starting_structure": "a calculated one from the Open Quantum Materials Database"}, "values": {"static_permittivity": 10.6, "electronic_permittivity": 4.24, "ionic_permittivity": 6.35, "refractive_index": 2.06, "principal_refractive_indices": [2.023, 2.077, 2.077], "birefringence": 0.055, "reflectance_below_the_gap": 0.12, "electronic_polarisability_Å3_per_formula_unit": 10.7, "static_permittivity_tensor": [[10.8, 0, 0], [0, 10.8, 0], [0, 0, 10.2]], "electronic_permittivity_tensor": [[4.32, 0, 0], [0, 4.32, 0], [0, 0, 4.09]], "born_charges_e": [{"site": "Tl", "mean": 1.82, "tensor": [[1.62, -0.02, 0], [0.02, 1.62, 0], [0, 0, 2.24]]}, {"site": "Sb1", "mean": 4.61, "tensor": [[5.18, 0, 0], [0, 5.18, 0], [0, 0, 3.48]]}, {"site": "Sb2", "mean": 4.46, "tensor": [[4.86, 0, 0], [0, 4.86, 0], [0, 0, 3.65]]}, {"site": "O", "mean": -2.12, "tensor": [[-2.02, -0.05, -0.8], [-0.01, -2.4, 0.11], [-0.74, 0.08, -1.93]]}], "infrared_active_frequencies_cm-1": [48, 73, 89, 148, 194, 258, 299, 310, 495, 501, 544, 562, 602, 645], "permittivity_that_each_adds": [0.0, 1.85, 1.51, 0.0, 0.0, 0.02, 1.11, 0.0, 0.74, 0.11, 0.47, 0.52, 0.0, 0.0], "other_optical_frequencies_cm-1": [28, 29, 61, 79, 83, 87, 113, 148, 195, 252, 269, 275, 299, 310, 497, 500, 544, 602, 646, 647, 648, 658, 658, 663], "highest_polar_longitudinal_frequency_cm-1": 663}, "ground_state": {"method": "r²SCAN+rVV10", "program": "dft", "energy_above_hull_meV_per_atom": 0, "magnetic_order": "none"}, "notes_on_the_results": {"notes": ["Of the 6.35 that the ions add to the mean permittivity, 1.85 comes from the vibration at 73 cm⁻¹ (kinetic energy 45% Tl, 39% Sb and 15% O), 1.51 from that at 89 cm⁻¹ (44% Tl, 33% Sb and 23% O) and 1.11 from that at 299 cm⁻¹ (87% O and 13% Sb). The polar vibrations' mean frequency, weighted by what each adds and taken over inverse squares, is 107 cm⁻¹.", "The lowest optical vibration's kinetic energy is 43% Tl, 41% Sb and 16% O, and the highest one's 78% O and 22% Sb.", "The structure's symmetry forbids piezoelectricity."]}, "run_times": {"this_property": ["r²SCAN+rVV10 finite-difference Γ-point phonons with their ground state (20 atoms, 50 k-points): 2.0 min on 16 vCPUs (Intel Xeon).", "r²SCAN DFPT permittivity and Born charges with their ground state (20 atoms, 50 k-points, further k-points of its own for the field's response): 35 s on 16 vCPUs (Intel Xeon).", "Together these used 41 vCPU-minutes."]}}